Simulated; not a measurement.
{"material": "P6₃/mmc Sm(0001) on Pm-3m PrHg(111)", "family": "joints between two conductors", "design": {"substrate": "PrHg", "film": "Sm", "fit": 1}, "method": "One abrupt interface between two stoichiometric slabs in vacuum, at 0 K, with the film strained to the substrate. Indices are on the axes of each space group's standard setting. Each crystal was relaxed beforehand in r²SCAN+rVV10 in VASP. The learned potential PET-MAD ranked its faces and endings, and with D3 chose the arrangement, and but for magnetic metals and some other magnets set the film's thinning and inner displacements and each slab's far face, which DFT holds as they are. r²SCAN+rVV10 in our DFT code (PAW, 480 eV, dipole correction) relaxed up to 6 Å on each side of the interface, and the same atoms of each slab alone, for up to three pairs of endings. The values are those of the pair with the highest work of separation less the cost of its two cuts, which is the potential's less what the bare slabs gain in DFT.", "check_against_measurements": {"summary": "The works were compared with published values for 30 pairs. The 6 pairs of solid elements, whose values rest on estimated surface energies, were 0.27 J/m² off (root mean square), but the 24 of a metal on a carbide, nitride or boride, mostly measured as liquid drops and then raised by 28% (the median by which the solid metals' calculated surface energies exceed their liquids' measured surface tensions), were 1.3 J/m² too high on average, and their differences hardly beat predicting none (1.15 against 1.26 J/m²). The work functions of 41 faces, nearly all of elements, were 0.31 eV off, and 0.11 eV too low on average. Works between other compounds, and the distance, are unchecked. About a fifth of the library was added after this comparison: most of its magnets, ordered alloys and semimetals, every crystal of over 24 atoms, and those with Pr, Nd or a noble gas.", "properties": {"work of separation": {"bar": "missed, with an error in a change of 1.18 J/m², against a bar of 0.45 and 1.44 for predicting no change", "least_change_taken_as_resolved": "1.45 J/m²"}, "contact potential": {"bar": "missed, with an error in a change of 0.41 eV, against a bar of 0.30 and 0.82 for predicting no change", "least_change_taken_as_resolved": "0.45 eV"}}}, "known_limit": "Where our DFT code holds a lanthanide's 4f shell in the core, it uses pslibrary's PAW files with an added f projector. That projector was set by agreement with VASP, so a repeat in VASP isn't wholly independent.", "warnings": ["The 4f electrons of Pr and Sm are held in the core, as for a trivalent atom, by pslibrary's PAW files with an added f projector that was set by agreement with VASP.", "Nothing tests how far the two crystals would react in time, or whether this interface could be grown. Other faces, endings or oxygen contents can give very different values."], "substrate": {"formula": "PrHg", "space_group": "Pm-3m", "lattice_lengths_A": [3.825, 3.825, 3.825], "face": "(111)", "cells_in_the_ending": 1, "outer_planes_before_relaxing": "Hg, Pr at 1.1 Å, Hg at 2.2 Å", "on_the_relaxed_bare_face": "each element's outermost atom lies at a depth of 0.0 Å for Hg and 0.8 Å for Pr", "bare_work_function_eV": 3.67}, "film": {"formula": "Sm", "space_group": "P6_3/mmc", "lattice_lengths_A": [3.631, 3.631, 11.685], "face": "(0001)", "cells_in_the_ending": 1, "outer_planes_before_relaxing": "Sm, Sm at 2.9 Å", "note": "The lattice lengths are the unstrained crystal's, and the bare levels the strained film's.", "bare_work_function_eV": 3.39}, "fit": "9 cells of Sm(0001) on 4 of PrHg(111), with [1-210] along [10-1], in 101.4 Å² and 84 atoms; the film is strained by −0.7% and −0.7% in the plane and +0.5% along its normal", "values": {"work_of_separation_J_per_m2": 1.93, "shortest_distance_across_A": 2.98, "contact_potential_eV": -0.28}, "standard_errors": {}, "definitions": {"work_of_separation_J_per_m2": "The energy to part the interface into two relaxed slabs, with the film still strained.", "shortest_distance_across_A": "The shortest distance between an atom of the substrate and one of the film.", "contact_potential_eV": "The film's work function less the substrate's, on the bare faces that join."}, "search": ["the learned potential PET-MAD, with D3's dispersion, relaxed 32 placings of 2 pairs of endings, and has a work of separation of 1.98 J/m² for this one", "PrHg ends, before relaxing and in one cell of its face, in Hg, Pr at 1.1 Å, Hg at 2.2 Å", "Sm ends, before relaxing and in one cell of its face, in Sm, Sm at 2.9 Å", "the potential has no spin, and was given La in place of Pr and Y in place of Sm"], "other_endings": ["in the same DFT with PrHg ending in Pr, Hg at 1.1 Å, Pr at 2.2 Å, which ranks 0.09 J/m² behind: contact potential +0.74 eV and work of separation 1.82 J/m², with a bare work function of 2.64 eV for PrHg and Sm–Hg nearest across (its joined cell's furthest atom, of Hg, moved 1.16 Å)"], "bonding": "shortest distance across 2.98 Å (Sm–Hg, the film's atom first); contacts within 1.17 times their covalent radii and 0.7 Å of both atoms' shortest: Sm–Hg 13.8 per nm² at 2.98–3.73 Å, Sm–Pr 3.0 per nm² at 3.56–3.57 Å", "structure": {"cell_A": [[10.819, 0.0, 0.0], [-5.41, 9.37, 0.0], [0.0, 0.0, 36.0]], "symbols": "Pr Hg Pr Hg Pr Hg Pr Hg Pr Hg Pr Hg Pr Hg Pr Hg Pr Hg Pr Hg Pr Hg Pr Hg Pr Hg Pr Hg Pr Hg Pr Hg Pr Hg Pr Hg Pr Hg Pr Hg Pr Hg Pr Hg Pr Hg Pr Hg Sm Sm Sm Sm Sm Sm Sm Sm Sm Sm Sm Sm Sm Sm Sm Sm Sm Sm Sm Sm Sm Sm Sm Sm Sm Sm Sm Sm Sm Sm Sm Sm Sm Sm Sm Sm", "substrate_atoms": 48, "positions_from_the_learned_potential_A": [[5.4, 9.35, 6.51], [-0.01, 3.11, 7.35], [2.7, 1.56, 8.66], [5.41, 9.37, 9.73], [-0.0, 3.12, 10.98], [2.7, 1.56, 12.11], [-0.0, 0.0, 13.21], [-0.02, 3.14, 14.28], [2.73, 1.53, 15.33], [5.33, 9.37, 16.9], [0.06, 3.14, 17.58], [2.69, 1.59, 18.5], [8.11, 4.67, 6.51], [-2.71, 7.79, 7.35], [-0.01, 6.24, 8.66], [8.11, 4.68, 9.73], [-2.71, 7.81, 10.98], [-0.0, 6.25, 12.11], [-2.7, 4.68, 13.21], [-2.7, 7.79, 14.27], [0.07, 6.33, 15.46], [-2.7, 4.7, 16.71], [-2.71, 7.88, 17.59], [-0.42, 6.04, 18.72], [-0.01, 9.35, 6.51], [5.4, 3.11, 7.35], [8.11, 1.56, 8.66], [-0.0, 9.37, 9.73], [5.41, 3.12, 10.98], [8.11, 1.56, 12.11], [5.41, 0.0, 13.21], [5.43, 3.15, 14.28], [8.1, 1.45, 15.47], [0.12, 9.31, 17.01], [5.36, 3.11, 17.59], [8.13, 2.06, 18.7], [2.7, 4.67, 6.51], [2.7, 7.79, 7.35], [5.4, 6.24, 8.66], [2.7, 4.68, 9.73], [2.7, 7.81, 10.98], [5.41, 6.25, 12.11], [2.7, 4.68, 13.21], [2.7, 7.8, 14.29], [5.36, 6.32, 15.46], [2.72, 4.72, 16.68], [2.76, 7.7, 18.08], [5.84, 6.02, 18.73], [4.52, 4.7, 29.49], [2.71, 3.67, 26.69], [4.49, 2.62, 23.6], [2.7, 3.81, 20.58], [-4.5, 7.82, 29.49], [4.51, 6.79, 26.69], [6.34, 5.73, 23.83], [4.49, 6.79, 21.2], [2.72, 1.58, 29.49], [0.91, 0.54, 26.69], [-2.72, 8.89, 23.62], [0.77, 0.47, 20.57], [-2.69, 4.7, 29.49], [6.32, 3.67, 26.69], [8.11, 2.64, 23.81], [6.34, 3.68, 20.93], [-0.89, 7.82, 29.49], [-2.7, 6.79, 26.69], [-0.94, 5.74, 23.82], [-2.71, 6.77, 20.94], [6.32, 1.58, 29.49], [4.51, 0.54, 26.69], [0.85, 8.9, 23.81], [4.61, 0.47, 20.58], [0.91, 4.7, 29.49], [-0.9, 3.67, 26.69], [0.92, 2.62, 23.61], [-0.94, 3.68, 20.92], [2.72, 7.82, 29.49], [0.91, 6.79, 26.69], [2.7, 5.69, 23.81], [0.92, 6.8, 21.18], [-0.89, 1.58, 29.49], [8.12, 0.54, 26.69], [4.55, 8.9, 23.8], [8.1, 0.5, 21.15]], "relaxed_positions_A": [[5.4, 9.35, 6.51], [-0.01, 3.11, 7.35], [2.7, 1.56, 8.66], [5.41, 9.37, 9.73], [-0.0, 3.12, 10.98], [2.7, 1.56, 12.11], [0.0, 0.0, 13.21], [-0.01, 3.12, 14.27], [2.72, 1.52, 15.28], [5.32, 9.37, 16.8], [0.01, 3.17, 17.51], [2.69, 1.58, 18.33], [8.11, 4.67, 6.51], [-2.71, 7.79, 7.35], [-0.01, 6.24, 8.66], [8.11, 4.68, 9.73], [-2.71, 7.81, 10.98], [0.0, 6.25, 12.11], [-2.7, 4.68, 13.21], [-2.7, 7.79, 14.24], [0.05, 6.35, 15.34], [-2.71, 4.68, 16.71], [-2.73, 7.8, 17.51], [-0.29, 6.12, 18.58], [-0.01, 9.35, 6.51], [5.4, 3.11, 7.35], [8.11, 1.56, 8.66], [-0.0, 9.37, 9.73], [5.41, 3.12, 10.98], [8.11, 1.56, 12.11], [5.41, 0.0, 13.21], [5.42, 3.13, 14.25], [8.08, 1.45, 15.36], [0.1, 9.32, 17.01], [5.4, 3.15, 17.49], [8.13, 1.91, 18.56], [2.7, 4.67, 6.51], [2.7, 7.79, 7.35], [5.4, 6.24, 8.66], [2.7, 4.68, 9.73], [2.7, 7.81, 10.98], [5.41, 6.25, 12.11], [2.7, 4.68, 13.21], [2.7, 7.8, 14.28], [5.36, 6.32, 15.33], [2.71, 4.7, 16.54], [2.74, 7.72, 17.92], [5.68, 6.1, 18.58], [4.5, 4.7, 29.56], [2.7, 3.67, 26.76], [4.52, 2.62, 23.64], [2.7, 3.85, 20.43], [-4.51, 7.83, 29.56], [4.5, 6.79, 26.76], [6.34, 5.73, 23.85], [4.47, 6.81, 21.21], [2.7, 1.58, 29.56], [0.89, 0.55, 26.76], [-2.69, 8.87, 23.65], [0.72, 0.46, 20.41], [-2.71, 4.7, 29.56], [6.3, 3.67, 26.76], [8.12, 2.65, 23.85], [6.36, 3.71, 20.87], [-0.9, 7.83, 29.56], [-2.71, 6.79, 26.76], [-0.92, 5.73, 23.86], [-2.72, 6.74, 20.9], [6.31, 1.58, 29.56], [4.5, 0.55, 26.76], [0.87, 8.89, 23.85], [4.64, 0.46, 20.42], [0.9, 4.7, 29.56], [-0.91, 3.67, 26.76], [0.93, 2.61, 23.67], [-0.95, 3.7, 20.91], [2.7, 7.83, 29.56], [0.89, 6.79, 26.76], [2.72, 5.67, 23.84], [0.91, 6.8, 21.22], [-0.9, 1.58, 29.56], [8.1, 0.55, 26.76], [4.57, 8.9, 23.83], [8.1, 0.52, 21.19]], "largest_force_eV_per_A": 0.045}, "run_times": ["structure search with the learned potential PET-MAD and D3 (84 atoms): 92 s on 16 vCPUs (Intel Xeon).", "r²SCAN+rVV10 relaxation of a slab in our DFT code, 2 runs (36 to 84 atoms): 166 to 823 s each on 16 vCPUs (AMD EPYC).", "r²SCAN+rVV10 single point of a slab in our DFT code, 2 runs (36 to 84 atoms): 158 to 1,580 s each on 16 vCPUs (AMD EPYC, Intel Xeon).", "r²SCAN+rVV10 relaxation of a slab in our DFT code, 3 runs (48 to 84 atoms): 36 to 210 s each on 16 vCPUs (AMD EPYC).", "r²SCAN+rVV10 single point of a slab in our DFT code, 3 runs (48 to 84 atoms): 45 to 279 s each on 16 vCPUs (Intel Xeon)."]}